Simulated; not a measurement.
{"formula": "Sr2YCu2NiO7", "space_group": "Ima2", "property": "Bader charges", "method": {"name": "r²SCAN+U (U = 3 eV on Cu and 2.4 eV on Ni), with Bader's analysis of the density", "program": "our DFT code", "known_error": "In our tests on over 100 crystals, our DFT code's and VASP's mean charges of an element differed by 0.01 e in the median, and by about 0.3 e at most, in perchlorates, where our DFT code's match a calculation with all the electrons."}, "notes": ["Sites are numbered by element in the order of the structure's list, and are given only where an element's atoms differ by 0.05 e or more.", "A Bader charge is not an oxidation state: in a salt it's usually smaller, and in an alloy it also counts how the atoms share the space.", "Our own script averages the atoms' charges, and gives any maximum of the density on a bond between two like atoms of a non-metal or metalloid to those atoms.", "The remaining notes are on the crystal's structure and ground state.", "In our tests on ten oxides and oxychlorides of divalent Cu, the gap in r²SCAN with a U missed measured ones by 0.4 eV on average, and was from 1.0 too narrow to 0.4 too wide.", "r²SCAN+U can choose the wrong magnetic order, or give one to a crystal that really has none.", "Where Cu is beyond divalent, the gap and the moments can be false: r²SCAN with a U gave both to LaCuO₃, whose films are paramagnetic metals (Wang et al., arXiv:2504.07369, 2025)."], "structure": {"cell": {"a": 22.707, "b": 5.466, "c": 5.394}, "sites": [["Sr", "8c", 0.1517, 0.0112, 0], ["Y", "4a", 0, 0, 0.0022], ["Cu", "8c", 0.0737, 0.5001, 0.0028], ["Ni", "4b", 0.25, 0.5687, 0.9579], ["O", "4b", 0.25, 0.6215, 0.6136], ["O", "8c", 0.0619, 0.2458, 0.2489], ["O", "8c", 0.065, 0.7467, 0.2564], ["O", "8c", 0.175, 0.0403, 0.5215]], "relaxed_in": "r²SCAN+U (U = 3 eV on Cu and 2.4 eV on Ni)", "starting_structure": "a calculated one from the Alexandria database"}, "values": {"mean_charges_e": {"Sr": 1.61, "Y": 2.24, "Cu": 1.11, "Ni": 1.41, "O": -1.3}, "charges_of_unlike_sites_e": {"O1": -1.24, "O2": -1.32, "O3": -1.32, "O4": -1.29}, "mean_basin_volumes_Å3": {"Sr": 16.4, "Y": 11.9, "Cu": 9.6, "Ni": 10.6, "O": 13.3}}, "ground_state": {"method": "r²SCAN+U", "program": "our DFT code", "energy_above_hull_meV_per_atom": 44, "magnetic_order": "antiferromagnetic"}, "run_times": {"this_property": ["Our DFT code, r²SCAN+U single point with Bader charges (26 atoms, 147 k-points, spin-polarised): 2.3 min on 16 vCPUs (AMD EPYC)."]}}